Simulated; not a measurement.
{"formula": "Ca2Au3", "space_group": "Cmcm", "property": "Bader charges", "method": {"name": "r²SCAN, with Bader's analysis of the density", "program": "our DFT code", "known_error": "In our tests on over 100 crystals, our DFT code's and VASP's mean charges of an element differed by 0.01 e in the median, and by about 0.3 e at most, in perchlorates, where our DFT code's match a calculation with all the electrons."}, "notes": ["Sites are numbered by element in the order of the structure's list, and are given only where an element's atoms differ by 0.05 e or more.", "A Bader charge is not an oxidation state: in a salt it's usually smaller, and in an alloy it also counts how the atoms share the space.", "Our own script averages the atoms' charges, and gives any maximum of the density on a bond between two like atoms of a non-metal or metalloid to those atoms.", "Electrons between the atoms, as in an electride, count as an atom's unless the density has a maximum there.", "The values leave out spin–orbit coupling."], "values": {"mean_charges_e": {"Ca": 1.44, "Au": -0.96}, "charges_of_unlike_sites_e": {"Ca1": 1.49, "Ca2": 1.39, "Au1": -0.87, "Au2": -0.8, "Au3": -1.2}, "mean_basin_volumes_Å3": {"Ca": 14.2, "Au": 30.5}}, "structure": {"cell": {"a": 3.79, "b": 28.437, "c": 4.454}, "sites": [["Ca", "4c", 0, 0.0711, 0.25], ["Ca", "4c", 0, 0.7932, 0.25], ["Au", "4c", 0, 0.3781, 0.25], ["Au", "4c", 0, 0.473, 0.25], ["Au", "4c", 0, 0.6831, 0.25]], "relaxed_in": "r²SCAN", "starting_structure": "a calculated one from the Alexandria database"}, "ground_state": {"method": "r²SCAN", "program": "our DFT code", "energy_above_hull_meV_per_atom": 29, "magnetic_order": "none"}, "notes_on_the_results": {"notes": ["The remaining notes are on the crystal's structure and ground state.", "Another structure of this formula, one from Alexandria in space group Immm, lies 17 meV per atom below the crystal."]}, "run_times": {"this_property": ["Our DFT code, r²SCAN single point with Bader charges (10 atoms, 495 k-points): 29 s on 16 vCPUs (Intel Xeon)."]}}